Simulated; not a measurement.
{"material": "ZrSi₂ on GaN(0001)", "family": "contacts to nitride semiconductors", "design": {"semiconductor": "GaN", "face": "(0001)", "contact": "ZrSi2"}, "name": "ZrSi₂ on GaN(0001)", "semiconductor": "GaN", "semiconductor_face": "(0001)", "contact": "ZrSi2", "contact_structure": "C49", "contact_space_group": "Cmcm", "spin": "none, so any magnetic order is left out", "terminating_element": null, "segregated_element": null, "method": "Periodic cells of alternating semiconductor and contact, each with two interfaces and its own orientation of the contact, which takes the strain. The learned potential PET-MAD chose each cell's endings and arrangement. Our DFT code then relaxed all but the semiconductor's middle in r²SCAN (PAW, 480 eV). A barrier joins r²SCAN's Fermi level to the bulk's HSE06 band edges through the electrostatic potential in that middle, with spin–orbit coupling in the valence edge. It is the named face's, and the interface energy is the mean of that face's and the opposite one's. The interface energy is against the bulk semiconductor and the strained contact, whose strain energy is the learned potential's, at the chemical potentials given, which are in the middle of any range that is left free, and against the pure element for any added atoms. That with no reservoir has each cell at the potentials that favour it least, of those that the two crystals allow. A relaxation has settled once its forces are under 0.12 eV/Å and the next step promises under 0.03 eV, or once they are under 0.35 eV/Å and two steps have gained under 0.03 eV.", "check_against_measurements": {"summary": "This method failed its comparison with measurements on such contacts. Against published electron barriers of 13 contacts on GaN and AlN, it was 1.16 eV off (root mean square), though studies of n-type and p-type layers differ by more than that among themselves. Within one study, the difference between two contacts was 1.00 eV off, which is worse than the 0.42 eV of predicting none. AlGaN₂, BN, most compounds and interface energies are unchecked. That comparison came before the search was made to favour stoichiometric faces, and a rerun of most of its cases was still worse than predicting none. The calculated gaps of GaN and AlN are 3.15 and 5.61 eV, against a measured 3.43 (Liu et al., MRS Proceedings) and 6.02 (Physical Review B 82, 075208, 2010). So these values are this method's, and aren't known to be a real contact's.", "properties": {}}, "notes": ["with one cell, the barrier is that of the arrangement found, and another search could give a different one", "on this polar face the barrier is rough, as the potential's slope in the semiconductor's middle is followed in a straight line to the face", "every interface is clean and at 0 K; the search lets the outer 3 to 4 Å of each crystal mix, which for a reactive metal can take up most or all of the contact, as that may be only 11 Å thick", "the search is short and can miss the lowest arrangement, and the barriers have no image lowering or band bending", "the k-mesh is shifted to leave out the zone's centre, so states at a band's very edge aren't sampled; a negative barrier means that the Fermi level lies in the band, and its size is rough", "VASP supplied the band edges' small steps from the k-mesh to the true extrema, and the spin–orbit shift", "in choosing the cells, any more or less N than a stoichiometric face has was priced at whichever end of the semiconductor's range of chemical potentials favours it least", "the search could add or remove outer atoms, so the element that meets the contact needn't be the one that usually ends this face"], "electron_barrier_eV": 0.91, "hole_barrier_eV": 2.24, "hse06_band_gap_eV": 3.15, "interface_energy_J_per_m2": 1.07, "interface_energy_with_no_reservoir_J_per_m2": 2.24, "values_are": "means over the cells", "cells_without_a_result": 0, "barrier_standard_error_eV": 0.27, "barrier_standard_error_is": "from the 0.27 eV by which such a contact's cells usually scatter", "chemical_potentials_against_the_elements_eV": {"Ga": -0.65, "N": -0.65, "Zr": -0.99, "Si": -0.5}, "cells": [{"contact_face": "(010)", "contact_strains_percent": [6.2, 2.2], "area_angstrom2": 44.0, "formula": "Ga40N43Si29Zr19", "electron_barrier_eV": 0.91, "hole_barrier_eV": 2.24, "interface_energy_J_per_m2": 1.07, "rough_electron_barrier_at_the_opposite_face_eV": 1.11, "depth_of_the_deepest_atom_whose_bonding_differs_from_the_bulks_angstrom": 5.2, "k_mesh": [6, 4, 1], "largest_force_eV_per_angstrom": 0.103, "relaxation_settled": true, "thickest_mixed_layer_angstrom": 0.2, "contact_atoms": 48, "contact_atoms_over_3.6_angstrom_from_the_semiconductors": 34, "structure_from_the_learned_potential": {"lattice_angstrom": [[0.0, 5.523, 0.0], [-7.971, -2.761, 0.0], [1.55, -2.377, 41.552]], "species": ["Zr", "Zr", "Zr", "Si", "Si", "Si", "Si", "Si", "Zr", "Zr", "Zr", "Si", "N", "N", "N", "N", "N", "Ga", "Ga", "Ga", "Ga", "Ga", "N", "N", "N", "N", "N", "Ga", "Ga", "Ga", "Ga", "Ga", "N", "N", "N", "N", "N", "Ga", "Ga", "Ga", "Ga", "Ga", "N", "N", "N", "N", "N", "Ga", "Ga", "Ga", "Ga", "Ga", "N", "N", "N", "N", "N", "Ga", "Ga", "Ga", "Ga", "Ga", "N", "N", "N", "N", "N", "Ga", "Ga", "Ga", "Ga", "Ga", "N", "N", "N", "N", "N", "Ga", "Ga", "Ga", "Ga", "Ga", "Ga", "N", "N", "N", "Ga", "Ga", "N", "Ga", "Ga", "N", "N", "Zr", "N", "N", "Zr", "Si", "Zr", "Zr", "Si", "Si", "Si", "Si", "Zr", "Zr", "Zr", "Si", "Si", "Si", "Si", "Si", "Si", "Zr", "Zr", "Zr", "Si", "Si", "Si", "Si", "Si", "Si", "Zr", "Zr", "Zr", "Si", "Si", "Si", "Si", "Si", "Si"], "cartesian_positions_angstrom": [[-7.71, 1.426, -15.882], [-5.055, -1.43, -15.877], [-2.399, 1.374, -15.884], [-2.396, 4.133, -15.19], [-7.612, -1.306, -14.921], [-5.16, 1.304, -14.894], [-1.047, -0.028, -13.685], [-3.736, 2.778, -13.68], [-1.137, 2.749, -12.903], [-3.646, -0.023, -12.898], [-6.376, 2.821, -12.601], [-6.376, 0.05, -12.332], [-1.557, 2.746, -10.799], [-3.216, -0.013, -10.797], [-7.838, 2.758, -10.725], [-4.907, 2.758, -10.724], [-6.371, 0.008, -10.532], [-1.534, 4.636, -10.185], [-3.241, 1.875, -10.183], [-0.008, 1.793, -10.012], [-4.766, -0.969, -10.01], [-6.372, 1.832, -9.86], [-1.585, 4.614, -8.194], [-3.192, 1.853, -8.193], [-0.009, 1.835, -8.078], [-4.768, -0.926, -8.077], [-6.374, 1.834, -7.97], [-3.167, 0.019, -7.504], [-1.61, 2.781, -7.504], [-0.027, -0.003, -7.433], [-4.75, 2.758, -7.432], [-6.374, -0.028, -7.418], [-6.375, -0.011, -5.484], [-3.18, 0.008, -5.541], [-4.769, 2.76, -5.495], [-0.011, -0.001, -5.495], [-1.6, 2.769, -5.541], [-0.01, 1.844, -4.865], [-4.769, -0.917, -4.865], [-6.375, 1.842, -4.867], [-1.602, 4.6, -4.867], [-3.178, 1.839, -4.867], [0.0, 1.841, -2.917], [-4.783, -0.92, -2.917], [-6.377, 1.841, -2.917], [-1.594, 4.602, -2.917], [-3.188, 1.841, -2.917], [-6.377, 0.0, -2.277], [-3.188, 0.0, -2.277], [-4.783, 2.761, -2.277], [0.0, 0.0, -2.277], [-1.594, 2.761, -2.277], [-6.377, 0.0, -0.32], [-3.188, 0.0, -0.32], [-4.783, 2.761, -0.32], [0.0, 0.0, -0.32], [-1.594, 2.761, -0.32], [0.0, 1.841, 0.32], [-4.783, -0.92, 0.32], [-6.377, 1.841, 0.32], [-1.594, 4.602, 0.32], [-3.188, 1.841, 0.32], [0.0, 1.841, 2.277], [-4.783, -0.92, 2.277], [-6.377, 1.841, 2.277], [-1.594, 4.602, 2.277], [-3.188, 1.841, 2.277], [-6.377, 0.0, 2.917], [-3.188, 0.0, 2.917], [-4.783, 2.761, 2.917], [0.0, 0.0, 2.917], [-1.594, 2.761, 2.917], [-6.375, -0.019, 4.928], [-3.253, 0.024, 4.827], [-4.767, 2.761, 4.937], [-0.014, -0.011, 4.887], [-1.553, 2.768, 4.864], [-0.003, 1.816, 5.546], [-4.778, -0.924, 5.521], [-6.398, 1.834, 5.496], [-1.645, 4.608, 5.544], [-3.117, 1.847, 5.471], [-6.373, 0.038, 8.212], [-6.308, 1.803, 7.459], [-2.926, 1.725, 7.446], [0.083, 1.792, 7.528], [-2.667, -0.271, 7.638], [-4.574, 2.453, 7.989], [-4.602, -1.033, 7.776], [-7.69, 2.809, 8.386], [-1.456, 2.621, 8.388], [-1.313, 4.551, 8.882], [-4.466, 2.206, 9.925], [-4.972, -1.307, 10.116], [-1.262, 2.237, 10.33], [-7.111, -2.357, 10.336], [-1.066, 4.581, 11.022], [0.36, 2.019, 10.913], [-6.055, 1.488, 11.261], [-3.015, 1.952, 11.435], [-3.438, -0.813, 12.167], [-4.895, 3.118, 13.22], [0.374, 3.07, 13.196], [-2.056, 0.431, 13.575], [-7.45, -2.405, 14.211], [-4.843, 0.375, 14.244], [-2.2, 3.201, 14.296], [-0.824, 4.546, 16.324], [-6.176, -1.016, 16.314], [-3.517, 1.741, 16.335], [-3.528, -0.952, 16.349], [-0.828, 1.723, 16.325], [-6.162, 1.768, 16.32], [-2.173, 0.383, 18.45], [-7.494, 0.376, 18.446], [-4.842, 3.138, 18.45], [-2.18, 3.141, 19.192], [-7.493, -2.383, 19.198], [-4.838, 0.377, 19.193], [-0.851, 4.519, 20.716], [-6.167, -0.998, 20.716], [-3.509, 1.759, 20.714], [-0.853, 1.759, 21.468], [-6.164, 1.764, 21.459], [-3.508, -1.003, 21.456], [-7.484, 0.38, 23.568], [-4.833, 3.138, 23.573], [-2.184, 0.369, 23.571], [-2.182, 3.146, 23.586], [-7.484, -2.38, 23.585], [-4.83, 0.384, 23.578]]}, "structure_relaxed_in_r2scan": {"lattice_angstrom": [[0.0, 5.523, 0.0], [-7.971, -2.761, 0.0], [1.462, -2.418, 41.543]], "species": ["Zr", "Zr", "Zr", "Si", "Si", "Si", "Si", "Si", "Zr", "Zr", "Zr", "Si", "N", "N", "N", "N", "N", "Ga", "Ga", "Ga", "Ga", "Ga", "N", "N", "N", "N", "N", "Ga", "Ga", "Ga", "Ga", "Ga", "N", "N", "N", "N", "N", "Ga", "Ga", "Ga", "Ga", "Ga", "N", "N", "N", "N", "N", "Ga", "Ga", "Ga", "Ga", "Ga", "N", "N", "N", "N", "N", "Ga", "Ga", "Ga", "Ga", "Ga", "N", "N", "N", "N", "N", "Ga", "Ga", "Ga", "Ga", "Ga", "N", "N", "N", "N", "N", "Ga", "Ga", "Ga", "Ga", "Ga", "Ga", "N", "N", "N", "Ga", "Ga", "N", "Ga", "Ga", "N", "N", "Zr", "N", "N", "Zr", "Si", "Zr", "Zr", "Si", "Si", "Si", "Si", "Zr", "Zr", "Zr", "Si", "Si", "Si", "Si", "Si", "Si", "Zr", "Zr", "Zr", "Si", "Si", "Si", "Si", "Si", "Si", "Zr", "Zr", "Zr", "Si", "Si", "Si", "Si", "Si", "Si"], "cartesian_positions_angstrom": [[-7.71, 1.442, -15.859], [-5.052, -1.398, -15.854], [-2.395, 1.402, -15.862], [-2.395, 4.16, -15.165], [-7.641, -1.31, -14.947], [-5.126, 1.354, -14.928], [-1.053, 0.001, -13.672], [-3.734, 2.794, -13.665], [-1.133, 2.787, -12.894], [-3.653, -0.012, -12.892], [-6.383, 2.811, -12.669], [-6.38, 0.057, -12.331], [-1.564, 2.747, -10.783], [-3.219, -0.009, -10.783], [-7.852, 2.757, -10.719], [-4.905, 2.758, -10.719], [-6.377, 0.006, -10.513], [-1.539, 4.638, -10.18], [-3.246, 1.878, -10.18], [-0.011, 1.788, -10.014], [-4.775, -0.972, -10.015], [-6.378, 1.836, -9.879], [-1.589, 4.61, -8.178], [-3.196, 1.85, -8.178], [-0.012, 1.835, -8.07], [-4.771, -0.926, -8.07], [-6.378, 1.836, -7.973], [-3.171, 0.015, -7.502], [-1.613, 2.776, -7.502], [-0.027, -0.005, -7.437], [-4.757, 2.757, -7.437], [-6.377, -0.024, -7.426], [-6.377, -0.011, -5.482], [-3.182, 0.008, -5.532], [-4.772, 2.76, -5.491], [-0.011, -0.002, -5.492], [-1.601, 2.769, -5.532], [-0.011, 1.843, -4.87], [-4.772, -0.918, -4.87], [-6.377, 1.84, -4.871], [-1.603, 4.601, -4.87], [-3.181, 1.84, -4.87], [0.0, 1.841, -2.917], [-4.783, -0.92, -2.917], [-6.377, 1.841, -2.917], [-1.594, 4.602, -2.917], [-3.188, 1.841, -2.917], [-6.377, 0.0, -2.277], [-3.188, 0.0, -2.277], [-4.783, 2.761, -2.277], [0.0, 0.0, -2.277], [-1.594, 2.761, -2.277], [-6.377, 0.0, -0.32], [-3.188, 0.0, -0.32], [-4.783, 2.761, -0.32], [0.0, 0.0, -0.32], [-1.594, 2.761, -0.32], [0.0, 1.841, 0.32], [-4.783, -0.92, 0.32], [-6.377, 1.841, 0.32], [-1.594, 4.602, 0.32], [-3.188, 1.841, 0.32], [0.0, 1.841, 2.277], [-4.783, -0.92, 2.277], [-6.377, 1.841, 2.277], [-1.594, 4.602, 2.277], [-3.188, 1.841, 2.277], [-6.377, 0.0, 2.917], [-3.188, 0.0, 2.917], [-4.783, 2.761, 2.917], [0.0, 0.0, 2.917], [-1.594, 2.761, 2.917], [-6.371, -0.024, 4.913], [-3.253, 0.026, 4.819], [-4.766, 2.758, 4.918], [-0.007, -0.004, 4.876], [-1.552, 2.77, 4.856], [0.0, 1.823, 5.552], [-4.775, -0.931, 5.552], [-6.394, 1.831, 5.495], [-1.64, 4.611, 5.547], [-3.115, 1.844, 5.475], [-6.346, 0.046, 8.229], [-6.308, 1.814, 7.446], [-2.923, 1.717, 7.448], [0.086, 1.803, 7.528], [-2.705, -0.273, 7.636], [-4.57, 2.475, 7.984], [-4.602, -1.049, 7.705], [-7.718, 2.804, 8.358], [-1.444, 2.625, 8.402], [-1.353, 4.572, 8.875], [-4.497, 2.185, 9.916], [-5.142, -1.373, 10.188], [-1.29, 2.276, 10.361], [-7.19, -2.429, 10.341], [-1.097, 4.542, 10.999], [0.249, 1.873, 11.103], [-6.078, 1.382, 11.23], [-3.065, 1.909, 11.428], [-3.486, -0.855, 12.132], [-4.979, 3.092, 13.169], [0.282, 3.077, 13.225], [-2.171, 0.417, 13.574], [-7.558, -2.411, 14.188], [-4.914, 0.33, 14.223], [-2.298, 3.208, 14.291], [-0.917, 4.526, 16.32], [-6.268, -1.031, 16.301], [-3.61, 1.702, 16.318], [-3.615, -0.96, 16.332], [-0.918, 1.731, 16.324], [-6.254, 1.748, 16.295], [-2.261, 0.367, 18.45], [-7.575, 0.362, 18.444], [-4.926, 3.121, 18.444], [-2.263, 3.126, 19.184], [-7.576, -2.397, 19.192], [-4.921, 0.364, 19.191], [-0.937, 4.505, 20.715], [-6.251, -1.014, 20.718], [-3.59, 1.745, 20.717], [-0.936, 1.745, 21.485], [-6.247, 1.749, 21.472], [-3.593, -1.018, 21.474], [-7.564, 0.367, 23.577], [-4.921, 3.121, 23.587], [-2.276, 0.362, 23.579], [-2.269, 3.142, 23.6], [-7.57, -2.411, 23.6], [-4.918, 0.372, 23.606]]}}], "notes_on_the_results": {"notes": ["the search could add or remove atoms at the chemical potentials given, as if from a reservoir, and the interface energy includes what that gained; had the two crystals been their only source, with pure elements left over, the same cells would give 2.24 J/m², or less if those elements reacted in turn"]}, "run_times": ["structure search with the learned potential PET-MAD (131 atoms): 703 s on 16 vCPUs (AMD EPYC).", "r²SCAN relaxation in our DFT code (131 atoms): 534 s on 16 vCPUs (Intel Xeon).", "r²SCAN single point in our DFT code (131 atoms): 1,183 s on 16 vCPUs (Intel Xeon)."]}